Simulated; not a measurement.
{"formula": "Ag2Ga3Al4", "space_group": "C2/m", "property": "Bader charges", "method": {"name": "r²SCAN, with Bader's analysis of the density", "program": "our DFT code", "known_error": "In our tests on over 100 crystals, our DFT code's and VASP's mean charges of an element differed by 0.01 e in the median, and by about 0.3 e at most, in perchlorates, where our DFT code's match a calculation with all the electrons."}, "notes": ["Sites are numbered by element in the order of the structure's list, and are given only where an element's atoms differ by 0.05 e or more.", "A Bader charge is not an oxidation state: in a salt it's usually smaller, and in an alloy it also counts how the atoms share the space.", "Our own script averages the atoms' charges, and gives any maximum of the density on a bond between two like atoms of a non-metal or metalloid to those atoms.", "Electrons between the atoms, as in an electride, count as an atom's unless the density has a maximum there."], "values": {"mean_charges_e": {"Ag": -0.57, "Ga": -0.34, "Al": 0.54}, "charges_of_unlike_sites_e": {"Ga1": -0.41, "Ga2": -0.31, "Al1": 0.58, "Al2": 0.5}, "mean_basin_volumes_Å3": {"Ag": 19.5, "Ga": 18.2, "Al": 14.0}}, "structure": {"cell": {"a": 12.437, "b": 2.899, "c": 8.483, "beta": 101.8}, "sites": [["Ag", "4i", 0.3294, 0, 0.7751], ["Ga", "2a", 0, 0, 0], ["Ga", "4i", 0.3398, 0, 0.4434], ["Al", "4i", -0.0001, 0, 0.6727], ["Al", "4i", 0.3325, 0, 0.1088]], "relaxed_in": "r²SCAN", "starting_structure": "a calculated one from the Alexandria database"}, "ground_state": {"method": "r²SCAN", "program": "our DFT code", "energy_above_hull_meV_per_atom": 83, "magnetic_order": "none"}, "run_times": {"this_property": ["Our DFT code, r²SCAN single point with Bader charges (9 atoms, 648 k-points): 11 s on 16 vCPUs (AMD EPYC)."]}}